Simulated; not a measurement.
{"material": "amorphous SiO₂", "defect": "Cr in place of Si", "method": "These results are calculated by density functional theory, in the hybrid HSE06 unless a key names another functional. The film is modelled by 6 periodic cells, with no surface, which were chosen from 12 for a low energy, a wide gap and few dangling bonds. First the learned potential PET-MAD-S 1.6 quenched them from the melt at about 80 K/ps, with springs to keep hot anions from pairing. r²SCAN then aged each by keeping whichever of over 100 local disturbances lowered it, and r²SCAN+rVV10 relaxed it to zero stress. Plain r²SCAN then relaxed its atoms once more. Each site is a random Si atom of a cell. The film only relaxes about the defect, and isn't melted or annealed with it, so an impurity that was there during growth may be bonded otherwise. Our plane-wave PAW DFT code relaxed each charge at fixed volume and spin, first in r²SCAN (500 eV) from distorted starts and from the neighbouring charges' structures, and then in HSE06 (450 eV) from the best of those, at the k-point (¼, ¼, ¼), with Γ too for the band edges. Spin–orbit coupling and zero-point motion are left out. Charged cells have Kumagai and Oba's correction, and vertical levels that of Gake et al., both in our own code, with the film's dielectric constants from perturbation theory in r²SCAN, at Γ in one to three of its cells.", "known_error": "In our tests, mostly on vacancies, H and main-group guests in oxides and nitrides, a site's thermodynamic level in HSE06 moved by 0.05 eV in VASP at the same structures (root mean square), by 0.2 in a cell four times as large, and by 0.2 with 60% more starts, which moved a mean of six sites by 0.1. Most hardly moved, and a few by 1 eV or more. Those starts moved HSE06's vertical levels by 0.4 eV, and formation energies in both HSE06 and r²SCAN by 0.2, apart from two sites in Si₃N₄. Where we compared them, HSE06's gaps of such cells lay from about 1.5 eV under measured ones (SiO₂ and AlN) to about 1 over (Nb₂O₅), so whether a level near an edge is in a real film's gap isn't settled.", "check_against_measurements": "In HSE06, eleven vertical levels in amorphous oxides were 0.9 eV from measured absorption, photoemission and detrapping energies (root mean square), which misses our bar of 0.6, though an absorption also has the attraction that these leave out. The error in a change was 1.2 eV, against 2.1 for predicting none. HSE06's thermodynamic levels in two silicate glasses failed against redox potentials in melts: under 80% of pairs were in order, and changes were worse than predicting none. A melt compensates each charge and these cells don't, and the errors follow the defect's charge, by about 1 eV for each unit.", "warnings": ["Some of these results are doubtful; see the notes after them."], "definitions": "A level is the Fermi level at which two relaxed charges are equal in energy, whatever barrier lies between them. A vertical level keeps the atoms of its first charge, and has no attraction between electron and hole. Each method's edges are its own highest filled and lowest empty levels of the same cell with nothing added. They can be tail states, and they and the film's own traps can lie on the miscoordinated atoms that a fast quench leaves. U is the level at which a charge gains an electron less that at which it loses one. It is given only at sites where every carrier is on or beside the defect, and the spin on the Cr changes in both steps with no bond between anions made or broken, so its mean needn't be the difference of the mean levels. A carrier counts as spread if under about half of it lies in a sphere of 15 atoms' volume. So small a cell can't hold a shallow, hydrogen-like state. A state with no unpaired electron is spin-restricted. Each method has its own state of each charge, which is the lowest that it found, except that one with a spread carrier has to be 0.7 eV lower to count, and one with a carrier trapped elsewhere 0.5 eV. Charges that weren't tried can be lower, as the film itself can trap further carriers. A bond is any contact within 0.45 Å of the covalent radii's sum that no third atom bridges at over 80°. Formation energies have the Fermi level at the method's own valence edge, and exchange atoms with bcc Cr and Si. They leave out what the glass itself gained, where undoing the defect shows a gain. If the Cr held all the change, its formal valence would be the charge plus 4. An atom's spin or share is that in its Voronoi cell.", "charges_tried": ["+2", "+1", "0", "−1", "−2"], "site": "1 of 6", "place_angstrom": [9.43, 4.84, 6.08], "bonds_of_the_Si_that_was_there_in_r2scan": "O at 1.61, O at 1.61, O at 1.62, O at 1.62 Å", "the_host_cells_atoms_by_number_of_bonds_in_r2scan": {"O": {"2": 72}, "Si": {"4": 36}}, "structure_before_relaxing_made_from_the_r2scan_host": {"lattice_angstrom": [[11.376, -0.183, 0.083], [-0.183, 11.779, 0.377], [0.083, 0.377, 11.96]], "positions_angstrom": {"O1": [1.97, 9.82, 11.91], "O2": [2.3, 9.64, 4.19], "O3": [10.48, 2.21, 10.49], "O4": [1.3, 4.61, 3.98], "O5": [5.87, 3.27, 6.01], "O6": [4.55, 8.43, 3.78], "O7": [4.61, 11.02, 4.01], "O8": [11.03, 9.3, 10.87], "O9": [1.16, 7.24, 3.78], "O10": [1.61, 10.75, 9.49], "O11": [3.93, 6.27, 11.7], "O12": [4.97, 10.13, 6.44], "O13": [10.45, 5.49, 7.13], "O14": [9.49, 6.19, 12.12], "O15": [6.29, 6.56, 4.25], "O16": [8.74, 8.62, 4.32], "O17": [3.85, 6.69, 9.14], "O18": [0.23, 9.35, 2.57], "O19": [5.28, 1.68, 1.22], "O20": [6.49, 10.69, 10.13], "O21": [9.2, 9.83, 6.56], "O22": [8.81, 4.47, 2.39], "O23": [4.32, 10.02, 8.95], "O24": [0.41, 2.1, 4.07], "O25": [6.4, 5.69, 6.76], "O26": [2.71, 11.08, 7.15], "O27": [5.01, 6.68, 1.91], "O28": [6.47, 3.86, 8.61], "O29": [10.86, 10.85, 0.69], "O30": [0.01, 9.15, 5.22], "O31": [6.12, 5.9, 10.27], "O32": [1.33, 6.48, 8.06], "O33": [1.57, 1.25, 7.79], "O34": [4.58, 4.18, 1.63], "O35": [8.68, 10.7, 11.4], "O36": [2.53, 0.57, 12.23], "O37": [7.26, 2.81, 3.79], "O38": [0.4, 1.68, 1.44], "O39": [8.39, 0.94, 9.36], "O40": [8.34, 3.88, 6.79], "O41": [9.13, 7.06, 2.36], "O42": [0.98, 3.34, 6.29], "O43": [11.14, 4.56, 11.08], "O44": [3.51, 9.99, 1.9], "O45": [5.22, 8.38, 10.73], "O46": [10.27, 3.97, 5.01], "O47": [10.62, 11.44, 3.35], "O48": [2.98, 8.46, 7.41], "O49": [6.85, 8.41, 2.46], "O50": [8.49, 4.7, 10.19], "O51": [8.59, 6.02, 5.35], "O52": [1.84, 8.19, 9.87], "O53": [10.85, 8.11, 7.69], "O54": [10.34, 6.46, 9.56], "O55": [6.0, 0.86, 5.24], "O56": [10.48, 1.89, 7.87], "O57": [2.49, 5.82, 1.98], "O58": [6.36, 3.37, 11.1], "O59": [7.77, 2.43, 1.17], "O60": [2.82, 2.29, 1.79], "O61": [9.56, 1.97, 2.91], "O62": [0.11, 10.85, 7.28], "O63": [9.08, 9.69, 2.03], "O64": [10.58, 11.65, 9.97], "O65": [0.95, 3.55, 8.92], "O66": [7.04, 0.82, 11.59], "O67": [11.23, 5.51, 2.11], "O68": [4.67, 2.54, 3.69], "O69": [4.29, 10.86, 11.42], "O70": [7.08, 10.49, 5.05], "O71": [1.66, 2.88, 11.32], "O72": [7.17, 8.11, 6.27], "Si73": [8.43, 8.43, 2.76], "Si74": [10.99, 1.27, 2.9], "Si75": [2.52, 7.44, 8.6], "Si76": [9.83, 5.47, 10.72], "Si77": [10.29, 10.69, 11.25], "Si78": [1.83, 1.63, 0.7], "Si79": [5.08, 9.95, 10.34], "Si80": [6.75, 4.14, 7.05], "Si81": [5.96, 2.37, 4.67], "Si82": [3.73, 9.78, 3.46], "Si83": [5.6, 11.08, 5.29], "Si84": [8.33, 2.94, 2.59], "Si85": [7.11, 6.62, 5.65], "Si86": [11.09, 6.58, 8.14], "Si87": [2.96, 10.51, 0.49], "Si88": [1.41, 11.43, 8.04], "Si89": [4.35, 2.66, 2.11], "Si90": [10.75, 9.39, 6.72], "Si91": [0.4, 3.38, 10.44], "Si92": [3.75, 9.9, 7.46], "Si93": [4.8, 6.82, 10.46], "Si94": [0.4, 3.55, 4.8], "Si95": [1.25, 9.54, 10.5], "Si96": [0.92, 8.83, 3.95], "Si97": [9.98, 1.26, 9.28], "Si98": [6.57, 1.88, 0.26], "Si99": [9.66, 5.68, 1.75], "Si100": [1.19, 5.85, 2.94], "Si101": [0.66, 2.57, 7.66], "Si102": [8.03, 9.31, 5.59], "Si103": [5.67, 7.51, 3.1], "Si104": [7.53, 11.69, 10.82], "Si105": [10.56, 10.31, 2.19], "Si106": [3.94, 5.63, 1.33], "Si107": [6.88, 4.48, 10.05], "Cr108": [9.43, 4.84, 6.08]}}, "gap_in_hse06_ev": 7.56, "gap_in_r2scan_ev": 6.42, "levels": [{"charges": "+2/+1", "above_valence_edge_in_hse06_ev": -0.17, "below_conduction_edge_in_hse06_ev": 7.73, "above_valence_edge_in_r2scan_ev": -0.4, "notes_on_hse06": ["Here it lies below the valence edge, so charge +2 is at best metastable."]}, {"charges": "+1/0", "above_valence_edge_in_hse06_ev": 1.58, "below_conduction_edge_in_hse06_ev": 5.98, "above_valence_edge_in_r2scan_ev": 1.23}, {"charges": "0/−1", "above_valence_edge_in_hse06_ev": 4.35, "below_conduction_edge_in_hse06_ev": 3.21, "above_valence_edge_in_r2scan_ev": 3.84}, {"charges": "−1/−2", "above_valence_edge_in_hse06_ev": 7.14, "below_conduction_edge_in_hse06_ev": 0.43, "above_valence_edge_in_r2scan_ev": 6.45}], "vertical_levels": [{"from_charge": "+2", "to_charge": "+1", "above_valence_edge_in_hse06_ev": 0.95, "below_conduction_edge_in_hse06_ev": 6.61}, {"from_charge": "+1", "to_charge": "+2", "above_valence_edge_in_hse06_ev": -1.23, "below_conduction_edge_in_hse06_ev": 8.8, "notes_on_hse06": ["Here it lies within the valence band."]}, {"from_charge": "+1", "to_charge": "0", "above_valence_edge_in_hse06_ev": 2.78, "below_conduction_edge_in_hse06_ev": 4.78}, {"from_charge": "0", "to_charge": "+1", "above_valence_edge_in_hse06_ev": 0.39, "below_conduction_edge_in_hse06_ev": 7.17}, {"from_charge": "0", "to_charge": "−1", "above_valence_edge_in_hse06_ev": 6.0, "below_conduction_edge_in_hse06_ev": 1.57}, {"from_charge": "−1", "to_charge": "0", "above_valence_edge_in_hse06_ev": 2.81, "below_conduction_edge_in_hse06_ev": 4.75}, {"from_charge": "−1", "to_charge": "−2", "above_valence_edge_in_hse06_ev": 8.69, "below_conduction_edge_in_hse06_ev": -1.13, "notes_on_hse06": ["Here it lies within the conduction band."]}, {"from_charge": "−2", "to_charge": "−1", "above_valence_edge_in_hse06_ev": 5.59, "below_conduction_edge_in_hse06_ev": 1.97}], "u_by_charge_in_hse06_ev": {"+1": 1.75, "0": 2.77, "−1": 2.78}, "states_in_hse06": [{"charge": "+2", "unpaired_electrons": 0, "formation_energy_in_r2scan_ev": 2.92, "correction_included_in_hse06_ev": 1.72, "bonds_of_the_added_Cr": "O at 1.62, O at 1.62, O at 1.63, O at 1.63 Å", "other_minima": [{"uncorrected_energy_over_this_in_hse06_ev": 0.51, "unpaired_electrons": 2, "carriers": "some trapped elsewhere in the film"}], "unpaired_electrons_tried_in_either_method": [0, 2], "starts": {"HSE06": 2, "r²SCAN": 16}, "largest_force_ev_per_angstrom": 0.039, "relaxed_positions_of_atoms_that_moved_over_0.15_angstrom": {"O16": [8.6, 8.47, 4.36], "Si80": [6.6, 4.13, 7.09], "Si85": [6.94, 6.73, 5.7], "Si86": [11.14, 6.73, 8.24], "Si94": [0.54, 3.49, 4.78]}}, {"charge": "+1", "unpaired_electrons": 1, "carriers": "on or beside the defect", "lowest_of_the_charges_tried_at_fermi_levels": "below 1.58 eV", "formation_energy_in_r2scan_ev": 2.52, "correction_included_in_hse06_ev": 0.46, "bonds_of_the_added_Cr": "O at 1.66, O at 1.68, O at 1.68, O at 1.69 Å", "atoms_with_most_spin": [{"atom": "Cr108", "spin": 0.94}], "unpaired_electrons_tried_in_either_method": [1], "starts": {"HSE06": 1, "r²SCAN": 9}, "largest_force_ev_per_angstrom": 0.014, "relaxed_positions_of_atoms_that_moved_over_0.15_angstrom": {"O13": [10.48, 5.69, 7.07], "O53": [10.85, 8.24, 7.76], "Si86": [11.12, 6.74, 8.21]}}, {"charge": "0", "unpaired_electrons": 2, "carriers": "on or beside the defect", "lowest_of_the_charges_tried_at_fermi_levels": "above 1.58 eV and below 4.35 eV", "formation_energy_in_r2scan_ev": 3.74, "bonds_of_the_added_Cr": "O at 1.74, O at 1.74, O at 1.75, O at 1.76 Å", "atoms_with_most_spin": [{"atom": "Cr108", "spin": 1.79}], "unpaired_electrons_tried_in_either_method": [0, 2], "starts": {"HSE06": 1, "r²SCAN": 12}, "largest_force_ev_per_angstrom": 0.038, "relaxed_positions_of_atoms_that_moved_over_0.15_angstrom": {"O2": [2.4, 9.38, 4.18], "O6": [4.44, 8.52, 2.82], "O7": [4.64, 10.83, 4.05], "O9": [1.02, 7.13, 3.8], "O10": [1.53, 10.72, 9.36], "O11": [3.96, 6.44, 11.81], "O13": [10.39, 5.93, 6.92], "O15": [5.83, 7.05, 4.52], "O23": [4.25, 10.18, 9.02], "O25": [6.18, 5.71, 6.78], "O27": [5.23, 6.19, 2.11], "O34": [4.33, 3.98, 1.38], "O36": [2.45, 0.77, 11.77], "O40": [8.26, 3.99, 6.9], "O41": [9.37, 6.98, 2.44], "O43": [11.1, 4.71, 10.9], "O44": [3.12, 10.6, 1.97], "O46": [10.27, 3.94, 4.85], "O49": [6.98, 8.11, 2.39], "O51": [8.16, 5.93, 5.1], "O53": [10.98, 8.37, 7.82], "O54": [10.18, 6.58, 9.46], "O60": [2.79, 2.02, 1.83], "O62": [0.11, 11.05, 7.12], "O67": [11.33, 5.37, 1.99], "O69": [4.35, 10.84, 11.56], "O71": [1.62, 3.17, 11.43], "O72": [7.26, 8.09, 6.46], "Si73": [8.52, 8.27, 2.81], "Si82": [3.65, 9.84, 3.27], "Si85": [6.85, 6.7, 5.72], "Si86": [11.05, 6.79, 8.12], "Si87": [2.88, 10.72, 0.4], "Si89": [4.29, 2.53, 2.05], "Cr108": [9.35, 4.95, 5.94]}}, {"charge": "−1", "unpaired_electrons": 3, "carriers": "on or beside the defect", "lowest_of_the_charges_tried_at_fermi_levels": "above 4.35 eV and below 7.14 eV", "formation_energy_in_r2scan_ev": 7.58, "correction_included_in_hse06_ev": 0.32, "bonds_of_the_added_Cr": "O at 1.82, O at 1.85, O at 1.86, O at 1.88 Å", "atoms_with_most_spin": [{"atom": "Cr108", "spin": 2.75}], "unpaired_electrons_tried_in_either_method": [1, 3], "starts": {"HSE06": 1, "r²SCAN": 18}, "largest_force_ev_per_angstrom": 0.025, "relaxed_positions_of_atoms_that_moved_over_0.15_angstrom": {"O1": [1.95, 9.96, 11.85], "O2": [2.41, 9.36, 4.14], "O4": [1.41, 4.5, 3.91], "O6": [4.39, 8.56, 2.62], "O7": [4.68, 10.76, 4.03], "O9": [1.01, 7.12, 3.81], "O10": [1.51, 10.69, 9.36], "O11": [4.05, 6.54, 11.88], "O13": [10.48, 5.98, 6.79], "O15": [5.51, 7.3, 4.64], "O16": [8.74, 8.49, 4.46], "O17": [3.79, 6.63, 9.27], "O23": [4.22, 10.25, 9.02], "O25": [5.93, 5.74, 6.78], "O27": [5.2, 6.15, 2.27], "O28": [6.3, 3.93, 8.6], "O34": [4.31, 4.0, 1.35], "O36": [2.44, 0.79, 11.73], "O40": [8.14, 4.14, 6.85], "O41": [9.35, 6.97, 2.44], "O43": [11.11, 4.71, 10.88], "O44": [3.08, 10.68, 1.98], "O45": [5.26, 8.46, 10.61], "O46": [10.35, 3.92, 4.84], "O48": [3.08, 8.46, 7.55], "O49": [6.95, 8.08, 2.52], "O51": [7.78, 6.0, 4.96], "O53": [11.1, 8.36, 7.85], "O54": [10.2, 6.56, 9.4], "O60": [2.78, 2.02, 1.8], "O62": [0.07, 11.06, 7.14], "O63": [9.06, 9.56, 2.17], "O67": [11.33, 5.37, 2.01], "O69": [4.34, 10.85, 11.57], "O71": [1.62, 3.19, 11.42], "O72": [7.16, 8.09, 6.49], "Si73": [8.5, 8.24, 2.89], "Si76": [9.77, 5.58, 10.6], "Si80": [6.56, 4.25, 7.02], "Si82": [3.64, 9.84, 3.22], "Si85": [6.61, 6.75, 5.72], "Si86": [11.08, 6.74, 8.03], "Si87": [2.86, 10.74, 0.39], "Si89": [4.29, 2.55, 2.02], "Si91": [0.42, 3.52, 10.39], "Si102": [8.03, 9.21, 5.71], "Cr108": [9.23, 5.09, 5.74]}}, {"charge": "−2", "unpaired_electrons": 4, "carriers": "on or beside the defect", "lowest_of_the_charges_tried_at_fermi_levels": "above 7.14 eV", "formation_energy_in_r2scan_ev": 14.03, "correction_included_in_hse06_ev": 1.48, "bonds_of_the_added_Cr": "O at 1.93, O at 1.98, O at 2.02, O at 2.05 Å", "atoms_with_most_spin": [{"atom": "Cr108", "spin": 3.68}], "unpaired_electrons_tried_in_either_method": [0, 2, 4], "starts": {"HSE06": 1, "r²SCAN": 20}, "largest_force_ev_per_angstrom": 0.032, "relaxed_positions_of_atoms_that_moved_over_0.15_angstrom": {"O1": [1.93, 10.04, 11.85], "O2": [2.41, 9.34, 4.12], "O4": [1.43, 4.48, 3.88], "O6": [4.38, 8.6, 2.52], "O7": [4.69, 10.71, 4.05], "O9": [1.01, 7.1, 3.79], "O10": [1.48, 10.75, 9.36], "O11": [4.03, 6.53, 11.88], "O12": [5.01, 10.2, 6.59], "O13": [10.65, 5.81, 6.84], "O15": [5.38, 7.41, 4.61], "O16": [8.76, 8.41, 4.46], "O19": [5.2, 1.59, 1.12], "O21": [9.21, 9.62, 6.66], "O22": [8.87, 4.38, 2.17], "O23": [4.19, 10.24, 9.06], "O25": [5.71, 5.71, 6.67], "O27": [5.2, 6.19, 2.25], "O28": [6.13, 4.0, 8.64], "O29": [10.76, 10.74, 0.75], "O31": [6.13, 5.95, 10.41], "O32": [1.36, 6.49, 8.25], "O34": [4.35, 4.02, 1.38], "O36": [2.48, 0.84, 11.73], "O38": [0.36, 1.57, 1.32], "O40": [8.05, 4.48, 7.08], "O41": [9.33, 6.95, 2.39], "O42": [0.8, 3.32, 6.17], "O43": [11.08, 4.69, 10.85], "O44": [3.06, 10.74, 2.0], "O46": [10.27, 4.0, 4.5], "O48": [3.08, 8.46, 7.54], "O49": [6.93, 8.13, 2.53], "O51": [7.5, 5.87, 4.69], "O52": [1.94, 8.26, 9.99], "O53": [11.18, 8.29, 7.82], "O54": [10.2, 6.56, 9.4], "O55": [6.03, 0.79, 5.08], "O60": [2.77, 2.08, 1.82], "O61": [9.54, 1.83, 2.76], "O62": [0.03, 11.0, 7.12], "O63": [9.06, 9.54, 2.2], "O67": [11.34, 5.39, 1.95], "O69": [4.34, 10.86, 11.6], "O70": [7.12, 10.31, 5.17], "O71": [1.61, 3.22, 11.4], "O72": [7.13, 7.94, 6.44], "Si73": [8.48, 8.2, 2.89], "Si76": [9.75, 5.57, 10.57], "Si78": [1.78, 1.73, 0.59], "Si80": [6.5, 4.32, 7.06], "Si82": [3.64, 9.85, 3.2], "Si85": [6.48, 6.66, 5.59], "Si87": [2.87, 10.79, 0.41], "Si91": [0.41, 3.51, 10.36], "Si94": [0.31, 3.55, 4.63], "Si99": [9.76, 5.61, 1.64], "Si102": [8.02, 9.07, 5.72], "Si103": [5.5, 7.55, 3.02], "Cr108": [9.16, 5.21, 5.69]}}], "notes_on_the_results": {"warnings": ["HSE06 often shares a hole between two O in silica, as at five of our six sites of Al there, where spin resonance finds it on one."]}}